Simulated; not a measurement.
{"formula": "Ca2Ce3NpN6", "space_group": "C2/m", "property": "magnetic ground state among collinear orders", "method": {"name": "r²SCAN", "program": "dft", "known_error": "On compounds of Ce, Yb and the actinides in our tests, it told rightly whether a magnet has a net moment or is an antiferromagnet in 29 of 41, and gave moments to 30 of 43 that have no magnetic order."}, "notes": ["The moments are spins alone, and a site's is that within a sphere whose radius is about 0.4 of its atom's shortest bond.", "A label such as Ce1 counts that element's sites, in the structure's order.", "The values with spin–orbit coupling rest on a further run, with no atom moved and the spins started along c. All the others leave it out. A small change in an actinide's spin doesn't show that the coupling matters little.", "The polarisation is averaged over about 0.1 eV.", "r²SCAN leaves the 4f electron of trivalent Ce at the Fermi level, which can make an insulator a metal. A partly filled 4f shell has several states in r²SCAN, and a calculation can end in one that is up to 0.1 eV per atom above the lowest.", "A partly filled 5f shell has several states in r²SCAN, and a calculation can end in one that is up to 0.1 eV per atom above the lowest, with another gap and another ranking of the magnetic orders. In our tests, r²SCAN's volumes for metals with moments on uranium, plutonium or americium ran from 6% too small to 15% too large.", "The moments on neptunium are the spins alone, without the orbital moment, which opposes the spin and is usually as large or larger. The real moments on neptunium, and their order, may be quite different, and in many such metals they vanish.", "r²SCAN can give a metal moments that are too large, or that the real one lacks, and can choose the wrong order.", "The moment on Ce is the spin alone, without the orbital moment, which opposes the spin and is usually larger."], "caution": "Some of these results are doubtful; see the notes after them.", "values": {"magnetic_order": "ferromagnetic", "kind_of_order_is_decided_in_this_method": true, "net_moment_μB_per_formula_unit": 4.95, "magnetisation_T": 0.3, "site_moments_μB": {"Ce1": 0.54, "Ce2": 0.55, "Np": 2.63, "N1": -0.06, "N2": -0.07}, "spin_polarisation_at_fermi_level_percent": 87, "with_spin_orbit": {"sizes_of_spin_moments_μB": {"Ce": 0.53, "Np": 2.46}, "net_spin_moment_μB_per_formula_unit": 4.73}, "without_it_on_the_same_k_points": {"sizes_of_spin_moments_μB": {"Ce": 0.55, "Np": 2.63}, "net_spin_moment_μB_per_formula_unit": 4.95}, "list_of_orders": [{"order": "parallel spins", "energy_meV_per_magnetic_atom": 0}, {"order": "spins opposed in all of the Np–Np pairs at 6.13 Å, none at 6.16 Å and half of the Ce1–Np pairs at 3.55 Å", "energy_meV_per_magnetic_atom": 9.0}, {"order": "spins opposed in none of the Np–Np pairs at 6.13 Å, 2/3 at 6.16 Å and none of the Ce1–Np pairs at 3.55 Å", "energy_meV_per_magnetic_atom": 15.2}]}, "structure": {"cell": {"a": 6.163, "b": 10.662, "c": 6.133, "beta": 109.5}, "sites": [["Ca", "4g", 0, 0.1662, 0], ["Ce", "2c", 0, 0, 0.5], ["Ce", "4h", 0, 0.3324, 0.5], ["Np", "2b", 0, 0.5, 0], ["N", "4i", 0.2756, 0, 0.2561], ["N", "8j", 0.2385, 0.3458, 0.2534]], "relaxed_in": "r²SCAN", "starting_structure": "a calculated one from the Alexandria database"}, "ground_state": {"method": "r²SCAN", "program": "dft", "energy_above_hull_meV_per_atom": 15}, "notes_on_the_results": {"notes": ["By their coarse meshes of k-points, the list's energies can be several meV off.", "This is the lowest state found from 18 collinear starts. The list's distances and energies, per Ce or Np atom, are from rougher runs with fewer k-points, on the structure relaxed from parallel spins. The list leaves out further states, from +17.5 up.", "It isn't a half-metal: the minority spin has a gap of 1.39 eV, but the Fermi level lies 0.09 eV above it. DFT can miss strong correlation in the 5f bands of neptunium, so the real states at the Fermi level may be quite different."]}}